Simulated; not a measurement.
{"formula": "Ba2InO3Cl", "space_group": "P4/nmm", "property": "Seebeck coefficient against doping and temperature", "of": {"carriers": "electrons"}, "method": {"name": "Boltzmann equation at a constant relaxation time, on HSE06's bands with spin–orbit coupling, as our own script fitted them to its levels and r²SCAN's", "program": "The DFT code and BoltzTraP2 26.3.1", "known_error": "In our only tests with gaps over 1 eV in r²SCAN, on three oxides and TiCoSb, whose gaps reach 2.2 eV, it fell short of all 14 measured coefficients, typically by a third. Our checks add no k-points between the lines that a note describes, so a value can occasionally be off by several times what they show, above all where many bands cross near an edge, as in a supercell."}, "notes": ["Each mass is that of one parabolic band with as many electrons and the same conductivity or Seebeck coefficient.", "The values without an axis are for grains of all orientations side by side.", "While one sign of carrier conducts, the coefficient depends on how the relaxation time changes with energy, and not on its length. The second set of values has scattering in proportion to the density of states, which in doped crystals missed measurements by more, nearly always falling short, and sometimes had the wrong sign.", "Doping only moves the Fermi level in the static crystal's bands, which is crude at 10²¹ per cm³. Phonon drag and polarons are left out, and whether the crystal can be so doped or so heated isn't calculated.", "The remaining notes are on the crystal's structure and ground state.", "The gap in r²SCAN is typically 20 to 30% too narrow, by our tests."], "caution": "Some of these results are doubtful; see the notes after them.", "values": {"net_doping_per_cm3": [1e+18, 1e+19, 1e+20, 1e+21], "seebeck_coefficient_microvolt_per_K": {"300 K": [-371, -184, -57, null], "600 K": [-466, -272, -113, null], "900 K": [-527, -332, -158, null]}, "seebeck_coefficient_with_scattering_by_density_of_states_microvolt_per_K": {"300 K": [-322, -140, -26, null], "600 K": [-408, -216, -59, null], "900 K": [-462, -267, -97, null]}, "seebeck_coefficient_by_axis_microvolt_per_K": {"a": {"300 K": [-373, -187, -62, null], "600 K": [-472, -279, -120, null], "900 K": [-536, -340, -165, null]}, "c": {"300 K": [-361, -173, -22, null], "600 K": [-433, -237, -55, null], "900 K": [-471, -273, -82, null]}}, "conductivity_over_relaxation_time_1e18_per_ohm_m_s": {"300 K": [0.075, 0.74, 6.5, null], "600 K": [0.07, 0.69, 6.3, null], "900 K": [0.065, 0.65, 6.0, null]}, "conductivity_over_relaxation_time_by_axis_1e18_per_ohm_m_s": {"a": {"300 K": [0.092, 0.91, 8.6, null], "600 K": [0.089, 0.88, 8.4, null], "900 K": [0.086, 0.85, 8.2, null]}, "c": {"300 K": [0.041, 0.4, 2.4, null], "600 K": [0.033, 0.32, 2.0, null], "900 K": [0.025, 0.24, 1.6, null]}}, "fermi_level_above_the_conduction_band_bottom_eV": {"300 K": [-0.04, 0.03, 0.18, null], "600 K": [-0.15, -0.02, 0.17, null], "900 K": [-0.28, -0.09, 0.14, null]}, "conductivity_mass_in_electron_masses": {"300 K": [0.38, 0.38, 0.43, null], "600 K": [0.4, 0.41, 0.45, null], "900 K": [0.43, 0.43, 0.47, null]}, "seebeck_mass_in_electron_masses": {"300 K": [0.38, 0.39, 0.41, null], "600 K": [0.4, 0.41, 0.45, null], "900 K": [0.43, 0.44, 0.47, null]}, "highest_power_factor_over_relaxation_time_1e10_W_per_m_K2_s": {"300 K": 2.7, "600 K": 8.3, "900 K": 16}, "doping_at_that_power_factor_per_cm3": {"300 K": 2e+19, "600 K": 2e+20, "900 K": 2e+20}, "seebeck_coefficient_at_that_power_factor_microvolt_per_K": {"300 K": -134, "600 K": -79, "900 K": -114}, "with_a_coefficient_of_at_least_100_microvolt_per_K": {"highest_power_factor_over_relaxation_time_1e10_W_per_m_K2_s": {"600 K": 8.1}, "doping_at_that_power_factor_per_cm3": {"600 K": 1e+20}, "seebeck_coefficient_at_that_power_factor_microvolt_per_K": {"600 K": -100}}, "gap_of_these_bands_eV": 3.4}, "structure": {"origin_choice": 2, "cell": {"a": 4.238, "c": 15.067}, "sites": [["Ba", "2c", 0.25, 0.25, 0.0946], ["Ba", "2c", 0.25, 0.25, 0.3511], ["In", "2c", 0.25, 0.25, 0.7868], ["O", "2c", 0.25, 0.25, 0.9255], ["O", "4f", 0.75, 0.25, 0.237], ["Cl", "2c", 0.25, 0.25, 0.5751]], "relaxed_in": "r²SCAN", "starting_structure": "a calculated one from the Materials Project"}, "ground_state": {"method": "r²SCAN", "program": "dft", "energy_above_hull_meV_per_atom": 0, "magnetic_order": "none"}, "notes_on_the_results": {"notes": ["The bands are r²SCAN's, corrected by a fit to HSE06's own levels at 36 k-points. Near the edges the fit misses a point that is left out of it by about 4 meV, on average.", "The bands have a gap of 3.40 eV, against a gap of 2.65 eV in r²SCAN with spin–orbit coupling.", "The sums count the calculated bands' states within 1.2 eV of the band edges, with BoltzTraP2's limit on the Fermi function's argument (fd._FD_XMAX) set to 60. For the second set, our script finds the mean squared velocity at each energy in bins of 0.005 meV, on up to eight randomly shifted k-meshes.", "BoltzTraP2 interpolated the bands from 189 k-points that symmetry leaves distinct, and misses further points near the edges by about 2 meV. The crystal's lattice planes lie up to 15.1 Å apart, so each k-point near a band edge was put on a line of 12 across the zone, at right angles to those planes. As a check, the sums were repeated with lines of half as many, and with a Fourier series that is smoother from one line to the next, each time with other random shifts. That changes the given tables of Seebeck coefficients and conductivities by 1% or less, with a coefficient's size taken as at least 86 μV/K and at most 500.", "A null Seebeck coefficient at one doping is where the Fermi level would lie over 0.5 eV beyond the gap, which wasn't calculated.", "The highest power factor is sought among the dopings of 10¹⁷ to 10²¹ per cm³ that give the coefficient the carriers' own sign, and leave the Fermi level within 0.5 eV of the gap. At 600 K its coefficient is under 100 μV/K in size, so the carriers' own conduction of heat would leave a poor thermoelectric."]}, "run_times": {"this_property": ["r²SCAN+SOC single point with band energies, 4 runs (14 atoms, 32 k-points): from 10 s (bands at 6 k-points) to 30 s (bands at 79 k-points) on 16 vCPUs (AMD EPYC), summing to 66 s.", "Gaussian-process model of a hybrid's correction to the bands, 3 runs: 1 to 2 s each on 4 vCPUs (AMD EPYC), summing to 5 s.", "HSE06+SOC single point with band energies, 2 runs (14 atoms, 16 k-points, light settings): 62 s (bands at 12 k-points) and 96 s (bands at 18 k-points) on 16 vCPUs (AMD EPYC).", "r²SCAN+SOC single point with band energies (14 atoms, 32 k-points, bands at 116 k-points): 85 s on 16 vCPUs (Intel Xeon).", "BoltzTraP2, band interpolation and Boltzmann transport, 3 runs (14 atoms, 12 bands): from 12 s (189 irreducible k-points) to 14 s (117 irreducible k-points) on 4 vCPUs (AMD EPYC), summing to 39 s.", "Together these used 85 vCPU-minutes."]}}